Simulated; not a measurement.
{"formula": "IrCu5Al6", "space_group": "Immm", "property": "optical response and colour of a metal", "method": {"name": "r²SCAN", "program": "dft", "known_error": "In our tests on 21 metals, its reflectance near 633 nm missed the measured one by 4 percentage points in the median, but by 19 to 28 in copper, TiN and AuAl₂, and in an earlier test by 38 in VN."}, "notes": ["The spectrum is that of independent particles, without local fields or spin–orbit coupling. The free electrons' damping isn't calculated, but taken as 0.1 eV. The transitions between bands are smeared by 0.1 eV, and their lifetimes, which would smooth peaks and dips, are left out.", "A reflectance is a flat surface's at normal incidence, and the colour is that of its mirror reflection in daylight. They and ε are means over polarisations. The film is free-standing and has that mean ε, and the sunlight is AM1.5G. The sphere is far smaller than the wavelength, and a value for a range is a mean over photon energy.", "r²SCAN puts the filled d bands of Cu too high, so any transitions from them begin too low, in a true metal by some tenths of an eV.", "The lowest plasmon is taken as the first energy at which ε₁ rises through zero with an ε₂ under 2, or under 5 if that zero is sharp. The strongest peak of energy loss can lie far higher. Over 8 eV ε₁ often grazes zero, so the plasmon can be many eV wide, and another zero could have counted. Its energy hasn't been tested against measurement."], "structure": {"cell": {"a": 4.18, "b": 5.964, "c": 12.511}, "sites": [["Ir", "2a", 0, 0, 0], ["Cu", "2d", 0.5, 0, 0.5], ["Cu", "4i", 0, 0, 0.3327], ["Cu", "4j", 0.5, 0, 0.1672], ["Al", "4h", 0, 0.2465, 0.5], ["Al", "8l", 0, 0.2528, 0.1673]], "relaxed_in": "r²SCAN", "starting_structure": "a calculated one from the Alexandria database"}, "values": {"unscreened_plasma_energy_of_free_electrons_eV": 5.66, "least_unscreened_plasma_energy_over_polarisations_eV": 5.01, "polarisation_of_plasmon_and_onset": "along a", "lowest_plasmon_eV": 18.22, "interband_onset_eV": null, "reflectance_percent": {"450 nm": 63, "550 nm": 63, "633 nm": 64, "650 nm": 64}, "permittivity_at_633_nm": {"ε1": -6.9, "ε2": 29}, "interband_ε2": {"0.5 eV": 48, "0.75 eV": 36, "1 eV": 36, "1.25 eV": 35, "1.5 eV": 33, "2 eV": 28, "3 eV": 14, "5 eV": 7.0}, "plasmonic_quality_−ε1/ε2_at_633_nm": 0.24, "colour_CIELAB": {"L*": 84, "a*": 1, "b*": 1, "C*": 1}, "sunlight_absorbed_by_an_opaque_piece_percent": 34, "daylight_through_a_10_nm_film_percent": 17, "width_of_hyperbolic_range_eV": 0.0, "absorption_of_a_small_sphere_in_water_um2_per_um3": {"400 to 700 nm": 13, "700 to 1350 nm": 4.1}, "mean_interband_ε2_from_800_to_2500_nm": 36}, "ground_state": {"method": "r²SCAN", "program": "dft", "energy_above_hull_meV_per_atom": 40, "magnetic_order": "none"}, "notes_on_the_results": {"notes": ["The free electrons' plasma energy is 5.66 eV (6.0 along a, 5.0 along b and 5.9 along c). The plasmon is given for light polarised along a, where the crystal conducts best. With the transitions between bands, the lowest plasmon lies at 18.22 eV, where that polarisation's ε₁ rises through zero and ε₂, with the free electrons' part, is 0.61.", "For light polarised along a, the ε₂ of the transitions between bands is already over 1 at 0.3 eV, the lowest energy that is looked at, so no onset is given. A clear window, in which it stays under 1 just above the plasmon, is looked for only where the plasmon lies under 5 eV.", "At 633 nm, depending on the polarisation, it reflects 66% along a, 65% along b and 62% along c, a contrast of 5 points by the unrounded values.", "The absorption of a small sphere of it in water has no strong, clear peak between 0.5 and 5 eV, but rises to 71 μm² per μm³ by 5 eV. The sphere's plasmon needs ε₁ near −3.5 and a small ε₂.", "From 1.16 eV to 1.79 eV, ε₁ is negative for one polarisation and positive for another. But to count as hyperbolic it has to be larger in size than ε₂ in both, and no such range is 0.05 eV wide. Within that stretch it comes nearest at 1.47 eV, where ε is −12 + 35i along a, −1.6 + 35i along b and 5.5 + 31i along c.", "The remaining notes are on the crystal's structure and ground state.", "The crystal's relaxation began in space group C2/m with 12 atoms in the primitive cell, and ended within 0.03 Å of the higher symmetry of space group Immm."]}, "run_times": {"this_property": ["r²SCAN single point with independent-particle optics (12 atoms, 384 k-points, 55 empty bands, k·p interpolation between the k-points): 17 min on 16 vCPUs (AMD EPYC)."]}}